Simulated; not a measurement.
{"formula": "AgSbF6", "space_group": "Fm-3m", "property": "lattice thermal conductivity", "of": {"temperature_K": 300}, "method": {"name": "harmonic phonons by finite displacements in r²SCAN", "program": "Our DFT code for the forces and phonopy 4.13 for the interpolation, with our own scripts for the force constants and sums", "known_error": "In our tests of r²SCAN, 11 of 136 crystals with a measured structure had an imaginary mode, and in 7 crystals whose lowest mode was at 20i to 73i cm⁻¹, VASP's lay within 9 cm⁻¹ of it."}, "notes": ["The values leave out spin–orbit coupling.", "The remaining notes are on the crystal's structure and ground state.", "r²SCAN puts Cu's and Ag's filled d levels too high, so such a compound's gap is typically 1 to 2 eV too narrow, and can close."], "caution": "Some of these results are doubtful; see the notes after them.", "structure": {"cell": {"a": 8.64}, "sites": [["Ag", "4a", 0, 0, 0], ["Sb", "4b", 0.5, 0.5, 0.5], ["F", "24e", 0.2802, 0, 0]], "relaxed_in": "r²SCAN", "starting_structure": "a calculated one from the Open Quantum Materials Database"}, "values": {"conductivity_W_per_m_K": null}, "ground_state": {"method": "r²SCAN", "program": "our DFT code", "energy_above_hull_meV_per_atom": 19, "magnetic_order": "none"}, "notes_on_the_results": {"notes": ["No conductivity was calculated, since the Boltzmann equation needs every phonon to be real.", "There are imaginary modes at 6 of the 6 wavevectors that were calculated. The lowest calculated mode is 33i cm⁻¹ at Γ. It has 100% of its kinetic energy on F. F moves furthest. So the crystal would distort at 0 K, unless zero-point motion prevents it. Heat can make such a structure stable, which harmonic phonons can't show.", "The remaining notes are on the crystal's structure and ground state.", "The crystal lies 19 meV per atom above another structure of this formula, a measured one (COD 1509330) in space group Ia-3."]}, "run_times": {"this_property": ["Our DFT code, r²SCAN single point (8 atoms, 256 k-points): 5 s on 4 vCPUs (AMD EPYC).", "Our DFT code, r²SCAN single point, 21 runs: from 11 s (8 atoms, 256 k-points) to 1.8 min (32 atoms, 64 k-points) on 16 vCPUs, summing to 13 min.", "Our DFT code, r²SCAN DFPT permittivity and Born charges with their ground state (8 atoms, 5×5×5 k-mesh, further k-points of its own for the field's response): 11 s on 4 vCPUs (AMD EPYC).", "phonopy, phonon spectrum and thermal properties from given force constants (8 atoms): 2 s on 4 vCPUs (AMD EPYC).", "phonopy, phonon density of states from given force constants (8 atoms): 2 s on 4 vCPUs (AMD EPYC).", "Together these used 3.5 vCPU-hours."]}}